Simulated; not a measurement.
{"step": "Cu(hfac)(cod)* → Cu(cyclo[CCH2CH2CHCHCH2CH2CH])(hfac)* + H*", "abbreviations": {"cod": "1,5-cyclooctadiene, C8H12", "hfac": "hexafluoroacetylacetonate, C5HO2F6"}, "face": "θ-CuAl₂(101)", "about": "Part of a network of reactions for the thermal atomic layer deposition of CuAl2 on itself. The slab was cut from the crystal at rev-vdW-DF2's lattice (a = 6.044, c = 4.870 Å), and is 6.3 Å thick, with its lowest 42% of atoms held and Al and Cu outermost. In rev-vdW-DF2 its surface energy is 20% above that of the lowest face that was tried, (001), at chemical potentials midway between those of the film's equilibria with its two neighbouring solids. In rev-vdW-DF2's tests of this slab with Cl, CO and an adatom, a finer k-mesh than the energies' moved an energy of adsorption by up to 0.03 eV (2.5%), a wider cell (where the site was the same) by 0.01 eV (1.1%), and more held layers by 0.11 eV (10.4%), where the percentages are of those energies' mean size. By rev-vdW-DF2's static energies this ending would take up more Al even at the film's Al-poor limit, so a lone fragment here binds to a face that would probably be partly covered. The film is taken to be this form of the crystal, though it may grow in another, or be amorphous.", "method": "Plane-wave PAW DFT in our DFT code. rev-vdW-DF2 made the structures and vibrations, from starts that learned potentials proposed, and r²SCAN+rVV10, optB88-vdW and RPBE are single points on those structures. optB88-vdW is close kin to rev-vdW-DF2, so their agreement shows little, and RPBE has no dispersion, so it binds large fragments too weakly. A star marks what is adsorbed. Each fragment is alone in its cell on a clean face, where a film that grows is crowded and rough. Energies are electronic, with no zero-point energy unless they say so. The slab is Al64Cu32, with its lowest 40 atoms held, in a cell of 1.88 nm² by 25 Å, with a dipole correction. Its k-mesh is 2×2 shifted for structures and 2×2 shifted for energies, which are extrapolated from a Gaussian smearing of 0.2 eV. Each energy had a search for lower electronic states. rev-vdW-DF2's also tested for a magnet, and the other methods have spin only where it found one. Wavenumbers are with the slab held still, so by the reduced mass the stretch of a bond to one of its atoms is too low, by up to about half where that atom is much the lighter. Reactants and products are each at their lowest found, and apart, from runs that aren't among those timed here. For a metal complex that any cycle doses, a whole silane, H2, O2, O3 and N2O, that is only among the forms in which it lands from the gas. Free molecules and solids were relaxed in rev-vdW-DF2 too, in cells and meshes of their own, and each method has one cutoff for them and the slab. Atoms count as bonded within 1.22 times the sum of their covalent radii plus 0.1 Å, and hollows of different stacking aren't told apart.", "search": "The learned potential PET-MAD began 18 scans and 40 guesses with the bonds half made, and refined the lowest, which it also tried at 24 other places. Another learned potential climbed from 32 copies of the lowest tops. DFT tried 1 of the lowest paths, and a lower one may exist. Moves between sites and conformers are taken to be faster than the step. One calculator jumped between all these structures, which is the likely cause of any warning on its trajectory's energy.", "known_errors": ["Against 15 barriers of small molecules on Ru, Rh, Ir and NiAl, derived from measurements (three are those of functionals that match molecular beams, one of them RPBE), the mean absolute error was 0.41 eV (46% of the mean size) in rev-vdW-DF2, 0.50 (55%) in r²SCAN+rVV10, 0.35 (39%) in optB88-vdW and 0.16 (18%) in RPBE. On average rev-vdW-DF2 put the 7 from the gas 0.56 eV (77%) too low, the 5 splittings on the surface 0.29 eV (31%) too low and the 3 recombinations 0.28 eV (22%) too high. In rev-vdW-DF2, 29 differences between them of over 0.2 eV (0.87 on average) were 58% off, and 86% had the right sign. So rev-vdW-DF2 missed our pass mark (0.2 eV and 25%, with differences under 50% off and 85% right in sign). RPBE met it. Trends between faces are barely tested. No measured case had a halogen, a precursor or a large ligand, or was on Mo or a silicide.", "In all 26 whole reactions that were checked against tabulated enthalpies (of metal halides, carbonyls and RuO₄), all four methods put the way from the gaseous precursor to the film too far uphill, by a mean 1.6 to 1.9 eV a molecule (47% to 57% of the mean size). Their spread doesn't show this error, and how it's shared among the steps is unknown.", "A random 162 steps were searched again on PET-MAD alone, about three times as hard and from another seed. In rev-vdW-DF2 its top was over 0.1 eV lower (about 14% of a typical barrier) in 24, and that much higher in 11. Only 10 of the lower ones were converged saddles that lead to the products, and those were at most 0.5 eV lower.", "As a test of the program alone, VASP made r²SCAN+rVV10 single points on the same structures for 1099 steps of smaller fragments without spin. Its barriers differed from our DFT code's by a mean 0.004 eV (0.6% of their mean size), and by at most 0.03."], "outcome": "The top is a saddle that was converged on DFT's forces, with a negative curvature along its mode. DFT relaxations from its two sides gave the structures before and after it. Those could stop at 0.05 eV/Å, so either may be a shelf and no true minimum.", "top_above_the_reactants_eV": {"rev-vdW-DF2": 1.65, "r²SCAN+rVV10": 1.63, "optB88-vdW": 1.7, "RPBE": 1.52, "range": "0.18 eV, 11% of their mean size (0.07 eV without RPBE)"}, "top_above_the_free_molecule_eV": {"rev-vdW-DF2": -0.9, "r²SCAN+rVV10": -1.23, "optB88-vdW": -1.16, "RPBE": 1.33, "range": "2.56 eV, 222% of their mean size (0.33 eV without RPBE)", "signs": "differ, but only by RPBE's"}, "reaction_energy_eV": {"rev-vdW-DF2": 0.25, "r²SCAN+rVV10": 0.07, "optB88-vdW": 0.29, "RPBE": 0.51, "range": "0.44 eV, 157% of their mean size (0.22 eV without RPBE)", "signs": "agree"}, "rates": {"about": "By transition-state theory, at kT/h over the highest in free energy of the top and the two sides, with no tunnelling, diffusion or count of equivalent paths. Where two fragments meet, a constant is per site, and is to be multiplied by both coverages. The adsorbate's atoms vibrate harmonically on a rigid slab, with imaginary modes and those under 50 cm⁻¹ raised to that, which understates the entropy of what is loosely bound.", "°C": [200, 300, 400], "forward": {"rev-vdW-DF2_zero_point_change_to_the_top_eV": -0.24, "rev-vdW-DF2_prefactor_over_the_top_at_300_°C_per_s": "1.4e+13", "log10_rate_constant_per_s": {"rev-vdW-DF2": [-1.9, 0.8, 2.7], "r²SCAN+rVV10": [-1.7, 1.0, 2.9], "optB88-vdW": [-2.5, 0.3, 2.3], "RPBE": [-0.6, 1.9, 3.7], "range": [1.9, 1.6, 1.4], "range_without_RPBE": [0.8, 0.7, 0.6]}}, "backward": {"rev-vdW-DF2_zero_point_change_to_the_top_eV": -0.09, "rev-vdW-DF2_prefactor_over_the_top_at_300_°C_per_s": "2.6e+13", "log10_rate_constant_per_s": {"rev-vdW-DF2": [-0.6, 1.9, 3.7], "r²SCAN+rVV10": [-2.3, 0.5, 2.5], "optB88-vdW": [-0.8, 1.7, 3.5], "RPBE": [3.5, 5.3, 6.6], "range": [5.8, 4.8, 4.1], "range_without_RPBE": [1.7, 1.4, 1.2]}}, "from_the_gas": {"about": "Of an ideal gas that is trapped at every collision, and then either leaves or takes this step, on 15 sites a nm².", "collisions_per_site_and_s_at_10_Pa": [4100.0, 3800.0, 3500.0], "log10_chance_per_collision": {"rev-vdW-DF2": [0.0, 0.0, 0.0], "r²SCAN+rVV10": [0.0, 0.0, 0.0], "optB88-vdW": [0.0, 0.0, 0.0], "RPBE": [-18.3, -16.0, -14.4], "range": [18.3, 16.0, 14.4], "range_without_RPBE": [0.0, 0.0, 0.0]}}}, "in_rev-vdW-DF2": {"apart": {"Cu(hfac)(cod)*": "Cu to 1 Al; O to 2 Al; O to 1 Al", "Cu(cyclo[CCH2CH2CHCHCH2CH2CH])(hfac)*": "Cu to 2 Al and 1 Cu; C to 1 Al and 1 Cu; O to 1 Al (×2); C to 1 Al", "H*": "H to 1 Al and 1 Cu"}, "along_the_path": {"before": {"eV_against_the_top_on_the_structures_mesh": -1.17, "parting_C4–H5_Å": 1.1, "bonded": "Cu to 1 Al and 1 Cu; O to 1 Al; O to 1 Al and 1 Cu"}, "top": {"eV_against_the_top_on_the_structures_mesh": 0.0, "parting_C4–H5_Å": 1.62, "bonded": "Cu to 1 Al and 1 Cu; C to 1 Al; H to 1 Al and 1 Cu; O to 1 Al; O to 1 Al and 1 Cu"}, "after": {"eV_against_the_top_on_the_structures_mesh": -1.0, "parting_C4–H5_Å": 2.85, "bonded": "Cu to 1 Al and 1 Cu; C to 1 Al and 1 Cu; H to 1 Al and 1 Cu; O to 1 Al; O to 1 Al and 1 Cu"}}, "at_the_top": {"bonds_to_the_slab_Å": {"Cu1–Cu(s)": [2.41], "Cu1–Al(s)": [2.63], "C4–Al(s)": [2.05], "H5–Cu(s)": [1.71], "H5–Al(s)": [1.94], "O22–Al(s)": [1.9], "O27–Al(s)": [1.86], "O27–Cu(s)": [2.19]}, "own_bonds_Å": {"C2–C4": 1.36, "C4–C6": 1.51, "C6–C9": 1.54, "Cu1–C12": 2.12, "C9–C12": 1.51, "Cu1–C14": 2.22, "C12–C14": 1.38, "C14–C16": 1.52, "C2–C19": 1.5, "C16–C19": 1.54, "Cu1–O22": 2.14, "O22–C23": 1.36, "C23–C24": 1.39, "C24–C26": 1.39, "C26–O27": 1.34, "C26–C28": 1.5, "C28–F29": 1.37, "C28–F30": 1.35, "C28–F31": 1.37, "C23–C32": 1.5, "C32–F33": 1.36, "C32–F34": 1.36, "C32–F35": 1.37}, "bader_charge_e": -2.13, "bader_charges_e": {"Cu1": 0.29, "C2": -0.06, "C4": -0.55, "C6": 0.05, "C9": 0.04, "C12": -0.1, "C14": -0.1, "C16": 0.06, "C19": 0.04, "O22": -1.3, "C23": 0.55, "C24": 0.0, "C26": 0.59, "O27": -1.31, "C28": 1.7, "F29": -0.64, "F30": -0.63, "F31": -0.63, "C32": 1.69, "F33": -0.63, "F34": -0.64, "F35": -0.63}, "work_function_eV": {"clean": 4.58, "with_it": 4.18}, "d_band_centre_of_the_bonded_atoms_when_clean_eV": -3.3, "moment_of_the_cell_μB": 0.77, "largest_move_of_a_slab_atom_Å": 0.76, "wavenumbers_cm-1": "824i 19 28 39 40 49 59 67 73 85 95 97 103 116 126 146 149 162 166 185 208 229 243 248 254 270 303 317 327 327 370 385 395 449 473 487 488 503 548 566 577 593 621 637 647 657 680 705 718 742 774 788 814 818 833 867 877 879 943 953 977 985 1001 1007 1015 1024 1038 1053 1080 1094 1101 1153 1177 1182 1183 1217 1239 1250 1288 1291 1308 1324 1336 1343 1374 1390 1396 1397 1431 1463 1479 1533 1540 2880 2893 2909 2914 2922 2932 2954 2968 2990 3000 3071 3127", "structure_Å": "Cu1 0.00 0.00 1.78; C2 -0.39 -3.21 2.34; H3 -1.13 -3.57 1.60; C4 0.91 -3.23 1.95; H5 1.12 -4.57 1.07; C6 2.10 -2.96 2.85; H7 2.96 -3.54 2.47; H8 1.91 -3.34 3.86; C9 2.53 -1.48 2.89; H10 3.34 -1.38 3.64; H11 3.01 -1.22 1.93; C12 1.51 -0.42 3.20; H13 1.91 0.59 3.11; C14 0.33 -0.55 3.90; H15 -0.10 0.39 4.27; C16 -0.24 -1.81 4.53; H17 -0.92 -1.49 5.33; H18 0.57 -2.35 5.02; C19 -1.03 -2.76 3.62; H20 -1.98 -2.26 3.33; H21 -1.35 -3.64 4.20; O22 -1.99 0.76 1.66; C23 -2.58 0.98 2.86; C24 -3.63 0.20 3.34; H25 -3.96 0.34 4.37; C26 -4.28 -0.74 2.55; O27 -4.13 -0.80 1.22; C28 -5.25 -1.72 3.12; F29 -6.47 -1.66 2.51; F30 -5.46 -1.53 4.45; F31 -4.82 -3.01 2.97; C32 -2.13 2.21 3.58; F33 -2.36 2.13 4.92; F34 -0.80 2.46 3.41; F35 -2.77 3.34 3.14; Cu(s) 0.79 -0.59 -0.42; Al(s) 0.70 1.85 0.03; Al(s) 1.16 -3.00 -0.07; Cu(s) 1.23 -5.59 -0.29; Al(s) -3.19 0.46 0.22; Cu(s) -3.87 -2.35 -0.29"}}, "notes": ["Whatever has over nine atoms other than H is in a wider cell than the rest. Each energy is taken against its own cell's clean slab."], "doubts": ["Some of these results are doubtful; see the notes after them."], "notes_on_the_results": {"doubts": ["The top moves an atom of the slab by 0.76 Å, so it doesn't simply lie on the face as that was cut.", "On PET-MAD the molecule broke as it landed in 14 of 112 tries, so it probably also has a faster way to split than this one."]}, "run_times": ["a search for a fragment's poses with the learned potential PET-MAD (131 atoms): 1,926 s on 16 vCPUs (AMD EPYC).", "a search for a step's saddles with the learned potential PET-MAD (131 atoms): 3,570 s on 16 vCPUs (AMD EPYC).", "rev-vdW-DF2 search for a saddle and its ends in our DFT code, with the learned potential PET-MAD choosing the steps (131 atoms): 3,083 s on 16 vCPUs (Intel Xeon).", "rev-vdW-DF2 relaxation of a slab in our DFT code (96 atoms): 142 s on 16 vCPUs (Intel Xeon).", "rev-vdW-DF2 single point on a slab in our DFT code, with a search for lower electronic states, 3 runs (96 to 131 atoms): 40 to 845 s each on 16 vCPUs (Intel Xeon).", "r²SCAN+rVV10 single point on a slab in our DFT code, with a search for lower electronic states, 2 runs (96 to 131 atoms): 136 to 243 s each on 16 vCPUs (AMD EPYC, Intel Xeon).", "optB88-vdW single point on a slab in our DFT code, with a search for lower electronic states, 2 runs (96 to 131 atoms): 31 to 640 s each on 16 vCPUs (AMD EPYC, Intel Xeon).", "RPBE single point on a slab in our DFT code, with a search for lower electronic states, 2 runs (96 to 131 atoms): 27 to 155 s each on 16 vCPUs (AMD EPYC).", "searches for saddles and their ends with a learned potential, and not DFT (131 atoms): 31 s on one shared H100.", "rev-vdW-DF2 force constants of an adsorbate by finite differences in our DFT code, 6 runs (131 atoms): 1,309 to 3,348 s each on 16 vCPUs (AMD EPYC, Intel Xeon)."]}